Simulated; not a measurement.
{"reaction": "TiI(OMe)3 → TiI(OMe)2 + OMe", "what": "Loss of OMe from iodotrimethoxotitanium as a radical, in the gas", "ligands": {"OMe": "methoxo"}, "about": "Each species is calculated as one uncharged molecule in vacuum, in its lowest form found, whatever its form in a real solid, liquid or vapour. Molecules are chosen to fill series, and some have never been made.", "series": ["Loss of OMe from MI(OMe)3 as a radical, in the gas", "Loss of X from TiIX3 as a radical, in the gas", "Loss of OMe from Ti(OMe)3Z as a radical, in the gas"], "method": {"program": "Our DFT code, in Gaussian basis sets, with all electrons and scalar relativity (X2C).", "structures": "Shapes, conformers and spins were searched with the learned potential OrbMol-v2. The lowest few of each spin were then relaxed in PBE0-D3(BJ), which also gave the harmonic vibrations. That used x2c-TZVPPall on C and H, and the energies' basis on other atoms.", "energies": "Single points on those structures, each with a search for lower electronic states, in x2c-TZVPPall (quadruple zeta from K on) with added diffuse functions, and with no counterpoise correction. Open shells are unrestricted, and so is a singlet where that lowers it. Each species has the spin that is lowest in ωB97M-V, which is the main method. ωB97M(2) is a double hybrid. Its second-order term can fail badly for a partly filled d shell, above all in the first row.", "CCSD(T)": "On restricted Hartree–Fock orbitals, in x2c-TZVPPall, plus MP2's change on going to x2c-QZVPPall with added diffuse functions. Hf to Hg instead have cc-pwCVTZ-PP and cc-pwCVQZ-PP, with core potentials. The valence is correlated, with any shells just under it, and the rest is frozen. It isn't extrapolated to a complete basis.", "ωB97M-V in PySCF": "A repeat in a second code, PySCF, on the same structures, in def2-TZVPPD, which has core potentials beyond Kr and otherwise no relativity.", "thermal_terms": "An ideal gas at 1 bar, of rigid rotors with PBE0-D3(BJ)'s unscaled harmonic vibrations. The entropy of modes under about 100 cm⁻¹ is damped by Grimme's formula. Only one conformer counts, so entropies and free energies of floppy molecules are rough. All the methods share these terms, and the spin–orbit shift.", "charges_and_bond_orders": "Intrinsic charges and spin populations come from our DFT code's own form of intrinsic atomic orbitals, and bond orders are Wiberg–Mayer indices in similar orbitals.", "spin_orbit_coupling": "Its shift is that of self-consistent two-component PBE0, in a triple-zeta basis with spin–orbit core potentials on heavy atoms. A light degenerate radical has its first-order lowering instead, and a free F, Cl or Br atom has its hydride's shift plus that lowering (an atom's from our DFT code's built-in PBE atom)."}, "check_against_measurements": "This reaction counts as unchecked, as the check had too few cases like it. On 30 measured transition metals' bond enthalpies (nearly all to F, Cl or methyl, and none of them to Zr or Hf), ωB97M-V is off by a mean of 18 kJ/mol (4.8%), and passes the marks that were set beforehand.", "check_of_the_search": "Of 139 random reactions that were searched again, with 2.5 times the effort and other random starts, 0 of 263 species and 2 of 32 saddles came out over 4 kJ/mol lower. The largest fall in a barrier was 41 kJ/mol (13%). The reaction enthalpies moved by a mean of 0.1 kJ/mol (0.04%). That leaves out 1 whose repeat hadn't ended.", "doubts": ["Some of these results are doubtful; see the notes after them."], "products_less_reactants": {"enthalpy_at_298_K_kJ_per_mol": {"ωB97M-V": 369.3, "PBE0-D3(BJ)": 372.3, "r²SCAN-D4": 396.7, "ωB97M(2)": 396.9, "CCSD(T)": 403.8, "ωB97M-V in PySCF": 363.5}, "agreement": "The 6 values agree on its sign. They span 40 kJ/mol, or 11% of ωB97M-V's.", "its_parts_kJ_per_mol": {"ωB97M-V electronic energy": 383.7, "spin–orbit shift": -0.6, "PBE0-D3(BJ) zero-point energy": -15.6, "heating to 298 K": 1.7}, "PBE0-D3(BJ)_entropy_at_298_K_J_per_mol_K": 177, "ωB97M-V_Gibbs_energy_at_1_bar_kJ_per_mol": {"298 K": 316, "500 K": 278, "700 K": 240}, "D3(BJ)_dispersion's_part_of_PBE0's_value_kJ_per_mol": 10.7}, "the_broken_bond_in_PBE0-D3(BJ)": {"ligand": "OMe", "distances_Å": {"Ti–O": 1.764}, "bond_order": 1.06, "relaxed_force_constant_N_per_m": 386, "ligand's_intrinsic_charge_e": -0.31, "ligand's_Bader_charge_e": -0.53, "electronic_energy_to_part_the_unrelaxed_fragments_kJ_per_mol": 439, "their_relaxation_afterwards_kJ_per_mol": {"the rest": -47, "the ligand": -5}}, "ceilings_on_the_rate": {"method": "A rough ceiling, as no path was searched: the equilibrium constant, times the rate at which the two products would rejoin if every collision of hard spheres 5 Å across did so, and at most kT/h. A barrier to rejoining, a change of spin or the need to line up makes the real rate lower, perhaps by powers of ten. It's the forward rate alone, in the high-pressure limit, so a small molecule at a reactor's pressure can be far slower, and a surface far faster. The rates aren't checked against measurements, and an error of 10 kJ/mol changes one 8-fold at 300 °C. The methods share their entropies, whose error can be tenfold too, and isn't in the spread.", "200 °C": {"log10_of_the_rate_per_s": {"ωB97M-V": -21.4, "PBE0-D3(BJ)": -21.7, "r²SCAN-D4": -24.4, "ωB97M(2)": -24.4, "CCSD(T)": -25.2}, "spread_across_methods_in_powers_of_ten": 3.8, "in_ωB97M-V": {"set_by": "the products' parting", "ΔH_kJ_per_mol": 368, "log10_of_the_prefactor_of_exp(−ΔH/RT)_per_s": 19.2}}, "300 °C": {"log10_of_the_rate_per_s": {"ωB97M-V": -14.2, "PBE0-D3(BJ)": -14.5, "r²SCAN-D4": -16.7, "ωB97M(2)": -16.7, "CCSD(T)": -17.4}, "spread_across_methods_in_powers_of_ten": 3.1, "in_ωB97M-V": {"set_by": "the products' parting", "ΔH_kJ_per_mol": 367, "log10_of_the_prefactor_of_exp(−ΔH/RT)_per_s": 19.2}}, "400 °C": {"log10_of_the_rate_per_s": {"ωB97M-V": -9.2, "PBE0-D3(BJ)": -9.4, "r²SCAN-D4": -11.3, "ωB97M(2)": -11.3, "CCSD(T)": -11.9}, "spread_across_methods_in_powers_of_ten": 2.7, "in_ωB97M-V": {"set_by": "the products' parting", "ΔH_kJ_per_mol": 366, "log10_of_the_prefactor_of_exp(−ΔH/RT)_per_s": 19.2}}}, "species": [{"species": "TiI(OMe)3", "name": "iodotrimethoxotitanium", "formula": "C3H9IO3Ti", "spin": "singlet", "starts_relaxed": {"by the learned potential": 32, "by DFT, until clearly higher": 2}, "in_PBE0-D3(BJ)": {"bonds_to_the_centre": [{"ligand": "I", "count": 1, "distances_Å": {"Ti–I": 2.623}, "bond_order": 0.87, "relaxed_force_constant_N_per_m": 140, "ligand's_intrinsic_charge_e": -0.43}, {"ligand": "OMe", "count": 3, "distances_Å": {"Ti–O": 1.764}, "bond_order": 1.06, "relaxed_force_constant_N_per_m": 386, "ligand's_intrinsic_charge_e": -0.31}], "angles_degrees": {"I–Ti–O": [108], "O–Ti–O": [111]}, "centre's_charge_e": {"intrinsic": 1.36, "Bader": 2.2}, "dipole_moment_D": 4.25, "highest_filled_level_eV": -7.0, "orbital_gap_eV": 5.61, "zero_point_energy_kJ_per_mol": 331.2, "entropy_at_298_K_J_per_mol_K": 499, "strongest_harmonic_infrared_bands_[cm⁻¹,km/mol]": [[655, 255], [1172, 246], [1194, 1007], [1227, 223], [3021, 243]], "atoms_Å": "Ti 0.000 0.000 0.000; I 0.820 1.431 -2.039; C 1.081 1.176 2.605; O 0.305 0.913 1.478; H 1.667 2.085 2.445; H 0.434 1.324 3.474; H 1.766 0.347 2.811; C -3.054 -0.011 0.108; O -1.726 -0.306 -0.194; H -3.505 0.546 -0.718; H -3.616 -0.938 0.252; H -3.124 0.591 1.019; C 0.992 -2.877 -0.276; O 0.900 -1.517 0.013; H 1.605 -3.024 -1.168; H 1.460 -3.402 0.561; H 0.002 -3.307 -0.454"}}, {"species": "TiI(OMe)2", "name": "iododimethoxotitanium", "formula": "C2H6IO2Ti", "spin": "doublet", "⟨S²⟩_in_ωB97M-V": 0.752, "starts_relaxed": {"by the learned potential": 32, "by DFT, until clearly higher": 1}, "in_PBE0-D3(BJ)": {"bonds_to_the_centre": [{"ligand": "I", "count": 1, "distances_Å": {"Ti–I": 2.619}, "bond_order": 0.85, "relaxed_force_constant_N_per_m": 140, "ligand's_intrinsic_charge_e": -0.48}, {"ligand": "OMe", "count": 2, "distances_Å": {"Ti–O": 1.769}, "bond_order": 1.04, "relaxed_force_constant_N_per_m": 436, "ligand's_intrinsic_charge_e": -0.35}], "angles_degrees": {"I–Ti–O": [119], "O–Ti–O": [121]}, "centre's_charge_e": {"intrinsic": 1.18, "Bader": 1.83}, "centre's_intrinsic_spin_population": 1.09, "dipole_moment_D": 3.99, "highest_filled_level_eV": -6.15, "orbital_gap_eV": 4.45, "zero_point_energy_kJ_per_mol": 220.2, "entropy_at_298_K_J_per_mol_K": 443, "strongest_harmonic_infrared_bands_[cm⁻¹,km/mol]": [[632, 117], [1217, 759], [1243, 315], [3021, 178], [3096, 100]], "atoms_Å": "Ti 0.000 0.000 0.000; I 0.751 2.502 -0.189; C -0.832 -1.235 2.784; O -0.459 -0.654 1.577; H -1.094 -2.287 2.640; H -1.696 -0.712 3.203; H -0.009 -1.174 3.501; C -0.114 -1.851 -2.555; O -0.045 -1.006 -1.454; H -0.582 -2.801 -2.282; H 0.890 -2.053 -2.939; H -0.703 -1.386 -3.350"}}, {"species": "OMe", "name": "methoxyl radical", "formula": "CH3O", "smiles": "C[O]", "spin": "doublet", "⟨S²⟩_in_ωB97M-V": 0.754}], "notes_on_the_results": {"doubts": ["ωB97M-V's reaction energy is 34 kJ/mol below CCSD(T)'s 418 (both electronic), so the main value is unsure."]}, "run_times": ["search over shapes, conformers and spins, with the learned potential OrbMol-v2, 3 runs (5 to 17 atoms): 16 to 109 s each on 4 vCPUs (AMD EPYC).", "PBE0-D3(BJ) relaxations and vibrations, in our DFT code, 2 runs (12 to 17 atoms): 343 to 452 s each on 8 vCPUs (AMD EPYC).", "single points in four functionals, with PBE0's charges and bond orders, in our DFT code, 2 runs (12 to 17 atoms): 146 to 244 s each on 8 vCPUs (AMD EPYC).", "PBE0-D3(BJ) relaxations and vibrations, in our DFT code (5 atoms): 26 s on 4 vCPUs (AMD EPYC).", "single points in four functionals, with PBE0's charges and bond orders, in our DFT code (5 atoms): 17 s on 4 vCPUs (AMD EPYC).", "PBE0 single points without and with spin–orbit coupling, in our DFT code (17 atoms): 15 s on 8 vCPUs (AMD EPYC).", "CCSD(T) in a triple-zeta basis, and MP2 in a quadruple-zeta one, in our DFT code (17 atoms): 340 s on 32 vCPUs (AMD EPYC).", "PBE0 single points without and with spin–orbit coupling, in our DFT code, 2 runs (5 to 12 atoms): 7 to 120 s each on 4 vCPUs (AMD EPYC).", "CCSD(T) in a triple-zeta basis, and MP2 in a quadruple-zeta one, in our DFT code (12 atoms): 1,902 s on 16 vCPUs (AMD EPYC).", "CCSD(T) in a triple-zeta basis, and MP2 in a quadruple-zeta one, in our DFT code (5 atoms): 16 s on 4 vCPUs (AMD EPYC).", "PBE0-D3(BJ) single points of the two unrelaxed fragments, in our DFT code (12 atoms): 27 s on 4 vCPUs (AMD EPYC)."]}